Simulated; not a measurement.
{"formula": "ReAl6", "space_group": "Cmcm", "property": "surface energy and work function", "of": {"face": "(1 1 0)", "termination": "Al, with 2 Al at 0.79 Å beneath it as cut"}, "method": {"name": "r²SCAN on a slab", "program": "dft", "known_error": "In our r²SCAN tests, work functions were 0.2 eV too low on average and up to 0.7 (37 faces of 16 crystals), and five elements' mean surface energies within 21% of measurement; compounds' are untested."}, "notes": ["The surface stress is rough: in our test on one face of a metal, it went from 0.8 to 1.9 N/m with the mesh and the thickness.", "The cut isn't flat, but goes round some atoms.", "The cut breaks 35.4 Al–Al (2.51 to 2.96 Å) and 4.4 Re–Al (2.59 Å) bonds per nm², for the two new faces together.", "The slab is bare and stoichiometric. A learned potential (PET-OMat) chose its cut and starting positions, from which r²SCAN relaxed it. A reconstruction may have been missed, and no other thickness was tried.", "The values leave out spin–orbit coupling."], "values": {"surface_energy_J_per_m2": 1.39, "work_function_eV": 3.82, "tensile_surface_stress_averaged_over_directions_N_per_m": 0.3, "outer_atoms_move_out_from_slab_middle_A": {"Al": -0.35}}, "structure": {"cell": {"a": 7.592, "b": 6.573, "c": 8.99}, "sites": [["Re", "4c", 0, 0.0425, 0.25], ["Al", "8e", 0.1754, 0, 0], ["Al", "8f", 0, 0.3675, 0.1004], ["Al", "8g", 0.1808, 0.7078, 0.25]], "relaxed_in": "r²SCAN", "starting_structure": "a calculated one from the Materials Project", "slab": {"atoms": 42, "thickness_A": 14.9, "surface_cell": {"a": 5.02, "b": 8.99, "gamma": 90.0}}}, "ground_state": {"method": "r²SCAN", "program": "dft", "energy_above_hull_meV_per_atom": 15, "magnetic_order": "none"}, "notes_on_the_results": {"notes": ["Another cut of this face gives 1.48 J/m²."]}, "run_times": {"this_property": ["The learned potential PET-OMat, first guess at the structure, which DFT may not use (14 atoms): 7 s on 4 vCPUs (AMD EPYC).", "The learned potential PET-OMat, screening and relaxations of candidate slabs, 3 runs (at most 112 atoms): from 71 s (1 face) to 8.8 min (12 faces) on 16 vCPUs (AMD EPYC), summing to 12 min.", "r²SCAN relaxation in a fixed cell, 5 runs (cell with vacuum): from 36 s (42 atoms, 40 k-points, 5 steps) to 68 s (56 atoms, 32 k-points, 8 steps) on 16 vCPUs (AMD EPYC), summing to 3.9 min.", "r²SCAN single point, 9 runs: from 13 s (14 atoms, 968 k-points) to 54 s (56 atoms, 66 k-points, cell with vacuum) on 16 vCPUs (AMD EPYC), summing to 5.0 min.", "Together these used 5.5 vCPU-hours.", "These runs were for 5 cuts of its faces together."]}}